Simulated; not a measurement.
{"formula": "Cu2NiSn", "space_group": "Fm-3m", "property": "relaxed structure and ground state", "method": {"name": "revPBE+D3", "program": "dft", "in_general": "The crystal is relaxed with density functional theory in a plane-wave PAW code, using revPBE+D3, with spin. That is revPBE, a GGA functional, with the D3(BJ) correction for dispersion forces. DFT starts from a learned potential's guess (PET-MAD or PET-OMat) where that lies near the starting structure, and from the starting structure too where the guess goes far. A few collinear magnetic orders are tried wherever a moment survives, and the relaxation keeps the starting symmetry unless such an order lowers it. All this is at 0 K, for perfectly ordered crystals, without zero-point energy, spin–orbit coupling or a Hubbard U."}, "structure": {"cell": {"a": 5.943}, "sites": [["Cu", "8c", 0.25, 0.25, 0.25], ["Ni", "4a", 0, 0, 0], ["Sn", "4b", 0.5, 0.5, 0.5]], "relaxed_in": "revPBE+D3", "starting_structure": "a calculated one from the Materials Project", "before_relaxation": {"space_group": "Fm-3m", "cell": {"a": 6.051}, "sites": [["Cu", "8c", 0.25, 0.25, 0.25], ["Ni", "4a", 0, 0, 0], ["Sn", "4b", 0.5, 0.5, 0.5]]}}, "values": {"volume_Å3_per_atom": 13.12, "density_g_per_cm3": 9.63, "formation_energy_eV_per_atom": 0.018, "band_gap_eV": 0.0, "magnetic_order": "none"}, "notes_on_the_results": {"notes": ["Relaxed Cu₂NiSn: space group Fm-3m, 4 atoms in the primitive cell, 13.12 Å³ per atom, 9.63 g/cm³", "Neighbours: Cu has 4 Ni at 2.57 Å, 4 Sn at 2.57 Å and 6 Cu at 2.97 Å. Ni has 8 Cu at 2.57 Å and 6 Sn at 2.97 Å. Sn has 8 Cu at 2.57 Å and 6 Ni at 2.97 Å.", "Formation energy: 0.018 eV per atom, from fcc Cu (space group Fm-3m), ferromagnetic fcc Ni (space group Fm-3m) and white Sn (space group I4_1/amd; revPBE+D3 puts this form 96 meV per atom lower than grey Sn).", "Magnetism: no moments. No lower state came from starting with parallel or opposed spins.", "Band gap (revPBE+D3): none, so it is a metal. The density of states at the Fermi level, averaged over about 0.1 eV, is 0.41 per eV per atom."]}, "run_times": {"this_calculation": ["The learned potential PET-OMat, first guess at the structure, which DFT may not use (4 atoms): 7 s on 4 vCPUs (Intel Xeon).", "revPBE+D3 single point, 8 runs: from 3 s (4 atoms, 6×6×6 k-mesh, spin-polarised) to 9 s (8 atoms, 432 k-points, spin-polarised, light settings) on 4 vCPUs (AMD EPYC), summing to 37 s.", "revPBE+D3 relaxation, 2 runs (4 atoms): 4 s (9×9×9 k-mesh, 6 steps) and 7 s (16×16×16 k-mesh, 5 steps) on 4 vCPUs (AMD EPYC).", "revPBE+D3 single point with band energies (4 atoms, 1,024 k-points, bands at 145 k-points): 7 s on 4 vCPUs (AMD EPYC).", "s-dftd3, D3 dispersion energies at several volumes (4 atoms): 1 s on 4 vCPUs (Intel Xeon).", "Together these used 4.2 vCPU-minutes."]}}